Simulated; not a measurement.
{"formula": "TiVPd4", "space_group": "Pmmm", "property": "relaxed structure and formation energy", "method": {"name": "r²SCAN", "program": "dft", "known_error": "On magnetic metals in our tests, it missed measured formation enthalpies by 0.08 eV per atom and volumes by 2% on average. Its competing phases and elements may have used any of our builds. Put on one zero, their energies agreed within 0.13 meV per atom in nine of ten, but about one magnetic run in fifty ended in another state."}, "notes": ["A learned potential took the relaxation's first steps, and DFT finished it. No distortion of lower symmetry was looked for, except any that an order of spins or orbitals brings, so the crystal may be unstable against one.", "The hull is built from a list of measured and predicted phases of these elements, in the same method. Most of those were relaxed by a learned potential and then loosely by DFT, which in a few left the potential's cell as it was.", "In our tests the cohesive energies of 22 transition metals missed by 0.4 eV per atom on average, and a compound carries its elements' errors in proportion.", "The states at the Fermi level are averaged over about 0.1 eV.", "A label such as Pd1 counts that element's sites, in the structure's order.", "The formation energy is relative to ω-Ti (lower in r²SCAN than its usual form), bcc V and fcc Pd (ferromagnetic in r²SCAN, unlike the real metal; the moments lower that metal by about 10 meV per Pd atom).", "Our list of phases has no other structure of this formula, so none was compared.", "r²SCAN can give a metal moments that are too large, or that the real one lacks, and can choose the wrong order."], "values": {"formation_energy_eV_per_atom": -0.468, "energy_above_hull_meV_per_atom": 58, "cohesive_energy_eV_per_atom": 4.76, "band_gap_eV": 0.0, "states_at_fermi_level_per_eV_per_atom": 0.83, "unenhanced_sommerfeld_coefficient_mJ_per_K2_per_mol_of_atoms": 1.96, "density_g_per_cm3": 9.82, "volume_Å3_per_atom": 14.78, "magnetic_order": "antiferromagnetic", "kind_of_order_is_decided_in_this_method": true, "net_moment_μB_per_formula_unit": 0.0, "dimensions_of_bonding": 3, "is_polar": false, "nearest_neighbours_Å": {"V–Pd": 2.7, "Ti–Pd": 2.71}, "neighbours": {"Ti": "10 Pd (8 at 2.71 and 2 at 2.85 Å) and 2 Ti at 2.83 Å [cuboctahedron]", "V": "10 Pd (8 at 2.70 and 2 at 2.84 Å) and 2 V at 2.83 Å [cuboctahedron]", "Pd1": "4 V at 2.70 Å, 7 Pd (1 at 2.72, 4 at 2.77 and 2 at 2.83 Å) and 1 Ti at 2.85 Å [cuboctahedron]", "Pd2": "4 Ti at 2.71 Å, 7 Pd (1 at 2.74, 4 at 2.77 and 2 at 2.83 Å) and 1 V at 2.84 Å [cuboctahedron]"}, "lowest_mixture_of_other_formulas": [{"formula": "TiPd3", "space_group": "P6_3/mmc", "share_of_atoms": 0.667, "formation_energy_eV_per_atom": -0.658, "structure_is_from": "the Materials Project"}, {"formula": "V3Pd2", "space_group": "I4/mmm", "share_of_atoms": 0.208, "formation_energy_eV_per_atom": -0.228, "structure_is_from": "OQMD"}, {"formula": "VPd2", "space_group": "Immm", "share_of_atoms": 0.125, "formation_energy_eV_per_atom": -0.314, "structure_is_from": "the Materials Project"}], "energy_above_that_mixture_meV_per_atom": 58}, "structure": {"cell": {"a": 2.832, "b": 3.721, "c": 8.416}, "sites": [["Ti", "1a", 0, 0, 0], ["V", "1h", 0.5, 0.5, 0.5], ["Pd", "2q", 0, 0, 0.3387], ["Pd", "2t", 0.5, 0.5, 0.1629]], "relaxed_in": "r²SCAN", "before_relaxation": {"source": "a calculated one from the Open Quantum Materials Database", "space_group": "Pmmm", "cell": {"a": 2.792, "b": 3.758, "c": 8.385}, "sites": [["Ti", "1a", 0, 0, 0], ["V", "1h", 0.5, 0.5, 0.5], ["Pd", "2q", 0, 0, 0.3402], ["Pd", "2t", 0.5, 0.5, 0.1646]]}}, "run_times": {"relaxation_and_ground_state": ["The learned potential PET-OMat, first guess at the structure, which DFT may not use (6 atoms): 12 s on 4 vCPUs (AMD EPYC).", "r²SCAN single point, 29 runs: from 8 s (6 atoms, 100 k-points, spin-polarised) to 53 s (12 atoms, 220 k-points, spin-polarised, light settings) on 4 vCPUs (Intel Xeon), summing to 12 min.", "r²SCAN single point, 10 runs (spin-polarised): from 16 s (24 atoms, 120 k-points, light settings) to 82 s (24 atoms, 288 k-points) on 16 vCPUs, summing to 6.2 min.", "r²SCAN relaxation, 6 runs (spin-polarised): from 19 s (6 atoms, 420 k-points, 7 steps) to 86 s (24 atoms, 120 k-points, 6 steps) on 16 vCPUs (Intel Xeon), summing to 4.0 min.", "r²SCAN single point with band energies (12 atoms, 576 k-points, bands at 215 k-points, spin-polarised): 54 s on 16 vCPUs (Intel Xeon).", "Together these used 3.8 vCPU-hours."]}}